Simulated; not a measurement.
{"formula": "CsTbCdSe3", "space_group": "Cmcm", "property": "relaxed structure and ground state", "method": {"name": "BLYP", "program": "our DFT code", "in_general": "The crystal is relaxed with density functional theory in our DFT code, a plane-wave PAW code, using BLYP, a GGA functional, with spin. DFT starts from a learned potential's guess (PET-MAD or PET-OMat) where that lies near the starting structure, and from the starting structure too where the guess goes far. A few collinear magnetic orders are tried wherever a moment survives, and the relaxation keeps the starting symmetry unless such an order lowers it. All this is at 0 K, for perfectly ordered crystals, without zero-point energy, spin–orbit coupling, a Hubbard U or long-range dispersion forces.", "caveats": ["Holding 4f in the core can leave false steps in formation energy against La and Lu, which keep it in the valence. We haven't measured them in BLYP. A frozen 4f shell overstates the lanthanides' contraction. In our r²SCAN tests against measured cells, insulators' volumes were typically 2% too large with Pr or Nd and 1 to 2% too small with Dy to Tm, against 0.5% too large with Y, La or Lu.", "Our PAW files hold the 4f electrons of Tb in the core, as those of a trivalent ion, so its 4f moments and levels are left out unless a method treats that shell by name."]}, "notes": ["Tb is calculated as trivalent, with its 4f electrons held in the core, so their moment and levels are left out. Its PAW file is pslibrary's, regenerated by Quantum ESPRESSO 7.5's atomic code with an added f projector that was set by agreement with VASP.", "Holding 4f in the core can leave false steps in formation energy against La and Lu, which keep it in the valence. We haven't measured them in BLYP. A frozen 4f shell overstates the lanthanides' contraction. In our r²SCAN tests against measured cells, insulators' volumes were typically 2% too large with Pr or Nd and 1 to 2% too small with Dy to Tm, against 0.5% too large with Y, La or Lu."], "values": {"volume_Å3_per_atom": 35.62, "density_g_per_cm3": 4.98, "formation_energy_eV_per_atom": -1.417, "band_gap_eV": 1.93, "least_direct_gap_eV": 1.93, "magnetic_order_without_4f_moments": "none"}, "structure": {"cell": {"a": 4.41, "b": 16.836, "c": 11.512}, "sites": [["Cs", "4c", 0, 0.2585, 0.25], ["Tb", "4a", 0, 0, 0], ["Cd", "4c", 0, 0.5404, 0.25], ["Se", "4c", 0, 0.9426, 0.25], ["Se", "8f", 0, 0.3857, 0.5469]], "relaxed_in": "BLYP", "starting_structure": "a measured one from the Crystallography Open Database", "before_relaxation": {"space_group": "Cmcm", "cell": {"a": 4.261, "b": 15.832, "c": 11.11}, "sites": [["Cs", "4c", 0, 0.2574, 0.25], ["Tb", "4a", 0, 0, 0], ["Cd", "4c", 0, 0.5416, 0.25], ["Se", "4c", 0, 0.9402, 0.25], ["Se", "8f", 0, 0.3793, 0.546]]}}, "measured": ["Measured at 153 K: a = 4.261 Å, b = 15.832 Å and c = 11.110 Å (Mitchell et al., Inorganic Chemistry, 2003; COD 4313793). The relaxed volume is 14.0% larger. In the measured cell, the relaxed fractional coordinates put every atom within 0.11 Å of its measured place."], "notes_on_the_results": {"notes": ["Relaxed CsTbCdSe₃: space group Cmcm, 12 atoms in the primitive cell, 35.62 Å³ per atom, 4.98 g/cm³", "Neighbours: Cs has 8 Se (2 at 3.80 and 6 at 4.03 Å). Tb has 6 Se (4 at 2.98 and 2 at 3.04 Å) [TbSe₆ octahedron, angles 84 to 96°]. Cd has 4 Se (2 at 2.65 and 2 at 2.75 Å) [CdSe₄ tetrahedron, angles 106 to 124°]. Se1 has 2 Cd at 2.75 Å (106° apart), 2 Tb at 3.04 Å and 2 Cs at 3.80 Å. Se2 has 1 Cd at 2.65 Å, 2 Tb at 2.98 Å and 3 Cs at 4.03 Å. The shortest Tb–Cd distance is 3.69 Å.", "Formation energy: −1.417 eV per atom, from bcc Cs (space group Im-3m), hcp Tb (space group P6_3/mmc), hcp Cd (space group P6_3/mmc) and trigonal Se (space group P3_121).", "Magnetism: no moments survive from a start with parallel spins. Tb's 4f moment is left out, since its 4f electrons are held in the core.", "Band gap (BLYP): 1.93 eV, direct, at Γ."]}, "run_times": {"this_calculation": ["Our DFT code, BLYP single point (12 atoms, 24 k-points, spin-polarised): 21 s on 4 vCPUs (AMD EPYC).", "Our DFT code, BLYP relaxation, 2 runs (12 atoms, 24 k-points): 25 s (4 steps) and 55 s (8 steps) on 4 vCPUs (AMD EPYC).", "Our DFT code, BLYP relaxation (12 atoms, 120 k-points, 2 steps): 8 s on 16 vCPUs (AMD EPYC).", "Our DFT code, BLYP single point with band energies, 2 runs (12 atoms, 24 k-points): 12 s (bands at 4 k-points) and 28 s (bands at 48 k-points) on 4 vCPUs (AMD EPYC).", "Together these used 12 vCPU-minutes."]}}